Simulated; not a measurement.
{"formula": "C10H9Cl2N3Zn", "space_group": "P-1", "property": "band gap", "method": {"name": "HSE06, without phonons or spin–orbit coupling, but for the values that name the coupling", "program": "dft", "known_error": ""}, "notes": ["HSE06's band edges were sought on its k-mesh, at points where the ground state's bands lie at or near their edges, and where its own levels pointed to a narrower gap. So a place that symmetry doesn't fix is usually taken from those bands, and is only rough.", "Coordinates of k are in the reciprocal axes of the conventional cell."], "values": {"band_gap_eV": 3.89, "gap_type": "indirect", "valence_top_at": "zone-boundary point k = (0.5, 0.5, 0)", "conduction_bottom_at": "Γ", "least_direct_gap_eV": 3.93, "least_direct_gap_at": "near k = (0.42, 0.4, 0.24)", "band_gap_with_spin_orbit_eV": 3.89}, "structure": {"cell": {"a": 7.22, "b": 8.484, "c": 9.268, "alpha": 75.61, "beta": 89.97, "gamma": 83.91}, "sites": [["Zn", "2i", 0.2407, 0.3099, 0.3442], ["C", "2i", 0.1468, 0.1626, 0.8037], ["C", "2i", 0.1534, 0.1803, 0.6523], ["C", "2i", 0.1966, 0.2902, 0.8608], ["C", "2i", 0.2459, 0.4302, 0.7648], ["C", "2i", 0.2443, 0.4418, 0.6111], ["C", "2i", 0.2683, 0.6165, 0.1258], ["C", "2i", 0.2927, 0.6454, 0.3668], ["C", "2i", 0.3089, 0.7734, 0.0644], ["C", "2i", 0.333, 0.8077, 0.3125], ["C", "2i", 0.3424, 0.8705, 0.1612], ["N", "2i", 0.2022, 0.3167, 0.5567], ["N", "2i", 0.2618, 0.5514, 0.274], ["N", "2i", 0.288, 0.5865, 0.5191], ["H", "2i", 0.1026, 0.0519, 0.8742], ["H", "2i", 0.119, 0.0837, 0.6027], ["H", "2i", 0.1935, 0.2794, 0.98], ["H", "2i", 0.2829, 0.5335, 0.8033], ["H", "2i", 0.2386, 0.5358, 0.0566], ["H", "2i", 0.3203, 0.6694, 0.5761], ["H", "2i", 0.3153, 0.8168, 0.9447], ["H", "2i", 0.3578, 0.8807, 0.3899], ["H", "2i", 0.3749, 0.9954, 0.1198], ["Cl", "2i", 0.0167, 0.2113, 0.2447], ["Cl", "2i", 0.4802, 0.8196, 0.6875]], "relaxed_in": "r²SCAN+rVV10", "starting_structure": "a measured one from the Crystallography Open Database"}, "ground_state": {"method": "r²SCAN+rVV10", "program": "dft", "energy_above_hull_meV_per_atom": 186, "band_gap_eV": 3.16, "magnetic_order": "none"}, "notes_on_the_results": {"notes": ["Spin–orbit coupling doesn't change the gap in r²SCAN on this structure, and so is taken not to change HSE06's."]}, "run_times": {"this_property": ["HSE06 single point with band energies (50 atoms, 12 k-points, bands at 7 k-points): 29 s on 16 vCPUs (AMD EPYC).", "r²SCAN single point, 2 runs (50 atoms): 19 s (24 k-points) and 28 s (75 k-points) on 16 vCPUs (Intel Xeon).", "r²SCAN single point with band energies, 3 runs (50 atoms, 24 k-points): from 13 s (bands at 38 k-points) to 16 s (bands at 30 k-points) on 16 vCPUs (AMD EPYC), summing to 45 s.", "r²SCAN+SOC single point with band energies (50 atoms, 24 k-points, with a search for the band edges over many further k-points): 21 s on 16 vCPUs (AMD EPYC).", "Together these used 38 vCPU-minutes.", "Of these, the runs added for a study of the band edges with spin–orbit coupling (methods run: r²SCAN, r²SCAN+SOC) used 30 vCPU-minutes.", "A calculation may also rest on runs that weren't added for it."]}}